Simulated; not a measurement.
{"formula": "CsNaNp2Cl8", "space_group": "C2/m", "property": "relaxed structure and formation energy", "method": {"name": "r²SCAN+rVV10", "program": "dft", "known_error": "On compounds of Pa to Cm in our tests, with or without rVV10, it missed over 50 measured formation enthalpies by 0.07 to 0.08 eV per atom and 147 volumes by 2.2% on average."}, "notes": ["A learned potential took the relaxation's first steps, and DFT finished it. No distortion of lower symmetry was looked for, except any that an order of spins or orbitals brings, so the crystal may be unstable against one.", "The values with spin–orbit coupling rest on a further run, with no atom moved and the spins started along c. All the others leave it out. With Pa to Cm we haven't tested the coupling's effect on the formation energy against measurement, and it can differ much between functionals and between programs.", "The hull is built from a list of measured and predicted phases of these elements, in the same method. Most of those were relaxed by a learned potential and then loosely by DFT, which in a few left the potential's cell as it was.", "In our tests the cohesive energies of Th to Cm missed by up to 1 eV per atom.", "A label such as Cl1 counts that element's sites, in the structure's order.", "The formation energy is relative to bcc Cs, bcc Na, α-Np and Cl₂ molecules.", "Our list of phases has no other structure of this formula, so none was compared.", "A partly filled 5f shell has several states in r²SCAN, and a calculation can end in one that is up to 0.1 eV per atom above the lowest, with another gap and another ranking of the magnetic orders.", "The moments on neptunium are the spins alone, without the orbital moment, which opposes the spin and is usually as large or larger. The real moments on neptunium, and their order, may be quite different, or they may vanish.", "Neptunium has no stable isotope, so this crystal is radioactive.", "r²SCAN+rVV10 can choose the wrong magnetic order, or give one to a crystal that really has none."], "caution": "Some of these results are doubtful; see the notes after them.", "values": {"formation_energy_eV_per_atom": -2.386, "energy_above_hull_meV_per_atom": 64, "cohesive_energy_eV_per_atom": 4.24, "band_gap_eV": 1.74, "gap_is_direct": false, "least_direct_gap_eV": 1.77, "density_g_per_cm3": 4.46, "volume_Å3_per_atom": 28.36, "magnetic_order": "ferromagnetic", "kind_of_order_is_decided_in_this_method": false, "net_moment_μB_per_formula_unit": 8.0, "formation_energy_with_spin_orbit_eV_per_atom": -2.346, "band_gap_with_spin_orbit_eV": 1.66, "dimensions_of_bonding": 3, "is_polar": false, "nearest_neighbours_Å": {"Np–Cl": 2.7, "Na–Cl": 2.73, "Cs–Cl": 3.45}, "neighbours": {"Cs": "10 Cl (4 at 3.45, 2 at 3.46 and 4 at 4.09 Å) [2 more Cl at 4.64 Å]", "Na": "6 Cl (2 at 2.73 and 4 at 2.98 Å) [NaCl₆ octahedron, angles 71 to 109°]", "Np": "8 Cl at 2.70 to 3.06 Å", "Cl1": "1 Np at 2.70 Å, 2 Na at 2.98 Å and 1 Cs at 3.46 Å", "Cl2": "3 Np (2 at 2.79 and 1 at 3.03 Å)", "Cl3": "3 Np (1 at 2.86 and 2 at 3.06 Å) and 2 Cs at 4.09 Å", "Cl4": "1 Na at 2.73 Å, 1 Np at 2.76 Å and 2 Cs at 3.45 Å"}, "lowest_mixture_of_other_formulas": [{"formula": "NpCl3", "space_group": "P6_3/m", "share_of_atoms": 0.5, "formation_energy_eV_per_atom": -2.533, "structure_is_from": "the Materials Project"}, {"formula": "Cs2NpCl5", "space_group": "Pnma", "share_of_atoms": 0.333, "formation_energy_eV_per_atom": -2.477, "structure_is_by_analogy": true}, {"formula": "NaCl", "space_group": "Fm-3m", "share_of_atoms": 0.167, "formation_energy_eV_per_atom": -2.147, "structure_is_from": "the Materials Project"}], "energy_above_that_mixture_meV_per_atom": 64}, "structure": {"cell": {"a": 16.576, "b": 4.864, "c": 8.554, "beta": 99.22}, "sites": [["Cs", "2a", 0, 0, 0], ["Na", "2d", 0, 0.5, 0.5], ["Np", "4i", 0.2449, 0, 0.7504], ["Cl", "4i", 0.0819, 0, 0.6525], ["Cl", "4i", 0.228, 0, 0.393], ["Cl", "4i", 0.3122, 0, 0.0797], ["Cl", "4i", 0.411, 0, 0.7427]], "relaxed_in": "r²SCAN+rVV10", "before_relaxation": {"source": "a calculated one from the Alexandria database", "space_group": "P-1", "cell": {"a": 6.93, "b": 7.132, "c": 8.716, "alpha": 90.3, "beta": 90.86, "gamma": 94.8}, "sites": [["Cs", "1a", 0, 0, 0], ["Na", "1b", 0, 0, 0.5], ["Np", "2i", 0.4994, 0.5005, 0.2583], ["Cl", "2i", 0.2549, 0.1912, 0.291], ["Cl", "2i", 0.262, 0.1846, 0.7178], ["Cl", "2i", 0.2943, 0.644, 0.4992], ["Cl", "2i", 0.3007, 0.6239, 0.9976]]}}, "notes_on_the_results": {"notes": ["The crystal's relaxation moved far from the starting structure.", "The crystal's relaxation began in space group P-1 with 12 atoms in the primitive cell, and ended within 0.03 Å of the higher symmetry of space group C2/m.", "Through its 6 Cl, Na shares edges with 2 Na, and corners with 6 Np. Through its 8 Cl, Np shares edges with 6 Np, and corners with 3 Na. That count leaves out Cs.", "The magnetic order is undecided, since the lowest states are too close to rank with confidence.", "The gap depends on the order: in r²SCAN+rVV10 and on the same k-points, another state, with opposed spins and no net moment, has a gap that is 0.07 eV wider.", "The band gap is indirect, from Γ to a point near k = (1, 0.37, −0.03). Both edges of the gap belong to the majority spin. The least direct gap within one spin lies at Γ. r²SCAN puts the filled 5f levels of neptunium too high and the empty ones too low, so the real gap may be much wider than r²SCAN's, as it was by 1.5 to 2 eV in our tests of three dioxides. Here k is in the reciprocal axes of the conventional cell."]}, "run_times": {"relaxation_and_ground_state": ["The learned potential PET-OMat, first guess at the structure, which DFT may not use (12 atoms): 8 s on 4 vCPUs (AMD EPYC).", "r²SCAN+rVV10 single point, 17 runs (spin-polarised): from 15 s (12 atoms, 24 k-points, light settings) to 13 min (12 atoms, 48 k-points, light settings) on 16 vCPUs, summing to 50 min.", "r²SCAN+rVV10 single point, 3 runs (12 atoms, spin-polarised, light settings): from 89 s (20 k-points) to 4.0 min (16 k-points) on 4 vCPUs (Intel Xeon), summing to 7.3 min.", "r²SCAN+rVV10 single point (24 atoms, 72 k-points, spin-polarised): 5.5 min on 32 vCPUs (Intel Xeon).", "r²SCAN+rVV10 relaxation, with its SCF unconverged (12 atoms, 24 k-points, spin-polarised): 2.2 min on 16 vCPUs (Intel Xeon).", "r²SCAN+rVV10 relaxation, unconverged (12 atoms, 24 k-points, spin-polarised, 30 steps): 38 min on 16 vCPUs (Intel Xeon).", "r²SCAN+rVV10 relaxation, 9 runs (spin-polarised): from 2.8 min (12 atoms, 36 k-points, 2 steps) to 17 min (12 atoms, 36 k-points, 18 steps) on 16 vCPUs (Intel Xeon), summing to 76 min.", "r²SCAN+rVV10 relaxation, 3 runs (24 atoms, spin-polarised): from 7.0 min (16 k-points, 5 steps) to 12 min (72 k-points, 2 steps) on 32 vCPUs (Intel Xeon), summing to 30 min.", "r²SCAN+rVV10 single point with band energies, 3 runs (12 atoms, spin-polarised): from 2.3 min (16 k-points, bands at 19 k-points) to 12 min (128 k-points, bands at 117 k-points) on 16 vCPUs, summing to 17 min.", "r²SCAN+rVV10+SOC single point with band energies (12 atoms, 16 k-points, bands at 19 k-points): 3.0 min on 16 vCPUs (Intel Xeon).", "Together these used 69 vCPU-hours."]}}